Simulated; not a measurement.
{"formula": "Rb2PaI4Br2", "space_group": "C2/m", "property": "band gap", "method": {"name": "HSE06, without phonons or spin–orbit coupling", "program": "dft", "known_error": "We have no test on such magnets, and in our tests on four magnetic dioxides of actinides HSE06 missed the measured gap by 0.3 eV on average."}, "notes": ["Whether the gap is direct is judged in the zone of the magnetic cell, which is twice as large as the crystal's primitive cell and folds its bands.", "Spin–orbit coupling, which is left out, splits a partly filled f shell, and may change this gap markedly.", "The remaining notes are on the crystal's structure and ground state.", "Few compounds of Pa have been made, so a missing competing phase is likelier than usual.", "A partly filled 5f shell has several states in r²SCAN, and a calculation can end in one that is up to 0.1 eV per atom above the lowest, with another gap and another ranking of the magnetic orders.", "r²SCAN puts the filled 5f levels of protactinium too high and the empty ones too low, so the real gap may be much wider than r²SCAN's, as it was by 1.5 to 2 eV in our tests of three dioxides.", "r²SCAN+rVV10 can choose the wrong magnetic order, or give one to a crystal that really has none."], "caution": "The crystal's structure or ground state is in some doubt; see the notes after the results.", "structure": {"cell": {"a": 13.688, "b": 8.317, "c": 8.442, "beta": 128.54}, "sites": [["Rb", "4i", 0.2486, 0, 0.7736], ["Pa", "2a", 0, 0, 0], ["I", "8j", 0.0384, 0.2556, 0.2909], ["Br", "4i", 0.2533, 0, 0.1886]], "relaxed_in": "r²SCAN+rVV10", "starting_structure": "a calculated one from the Alexandria database"}, "values": {"band_gap_eV": 3.27, "gap_type": "direct", "least_direct_gap_eV": 3.27, "band_gap_with_spin_orbit_eV": null}, "ground_state": {"method": "r²SCAN+rVV10", "program": "dft", "energy_above_hull_meV_per_atom": 6, "band_gap_eV": 1.18, "band_gap_with_spin_orbit_eV": 0.99, "magnetic_order": "antiferromagnetic", "kind_of_order_is_decided_in_this_method": false}, "notes_on_the_results": {"notes": ["HSE06 with spin–orbit coupling isn't set up here for magnets. The change that the coupling makes in r²SCAN+rVV10 would leave a gap of 3.08 eV, but what it does to this partly filled shell there needn't hold in HSE06.", "The remaining notes are on the crystal's structure and ground state.", "The ground state's moments on protactinium are the spins alone, without the orbital moments that spin–orbit coupling brings. The real moments on protactinium, and their order, may be quite different, or they may vanish.", "The magnetic order is undecided, since the lowest states are too close to rank with confidence. The spins lie 8.0 Å or more apart and hardly couple, so they would be paramagnetic at all but the lowest temperatures.", "The gap depends on the order: in r²SCAN+rVV10 and on the same k-points, another state, with a net moment of 1.0 μB per formula unit, has a gap that is 0.07 eV narrower."]}, "run_times": {"this_property": ["HSE06 single point with band energies, 2 runs (18 atoms, 12 k-points, bands at 6 k-points, spin-polarised): 11 to 25 min each on 32 vCPUs (Intel Xeon).", "PBEsol+U single point, 2 runs (18 atoms, 4 k-points, spin-polarised): 26 to 59 s each on 4 vCPUs (Intel Xeon).", "PBEsol+U search for the lowest filling of the orbitals (18 atoms, 4 k-points, spin-polarised, light settings): 41 s on 4 vCPUs (Intel Xeon).", "Together these used 19 vCPU-hours."]}}